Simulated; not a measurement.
{"formula": "Te2Se", "space_group": "P6_3mc", "property": "band gap", "method": {"name": "HSE06, without phonons or spin–orbit coupling, but for the values that name the coupling", "program": "dft"}, "notes": ["HSE06's band edges were sought on its k-mesh, at points where the ground state's bands lie at or near their edges, and where its own levels pointed to a narrower gap. So a place that symmetry doesn't fix is usually taken from those bands, and is only rough.", "The change that spin–orbit coupling makes to the gap is from HSE06 made self-consistent with it.", "The gap with the coupling is the one to compare with measurement.", "In our tests on 16 gaps under 4 eV, HSE06 with the coupling was 0.2 eV narrower than measured on average, and it can be 1 eV narrower in an ionic crystal.", "Coordinates of k are in the reciprocal axes of the conventional cell."], "values": {"band_gap_eV": 0.8, "gap_type": "indirect", "valence_top_at": "near k = (0.2, 0.2, 0)", "conduction_bottom_at": "Γ", "least_direct_gap_eV": 0.85, "least_direct_gap_at": "near k = (0.19, 0, 0)", "band_gap_with_spin_orbit_eV": 0.41, "least_direct_gap_with_spin_orbit_eV": 0.49}, "structure": {"cell": {"a": 4.07, "c": 12.738}, "sites": [["Te", "2a", 0, 0, 0], ["Te", "2b", "1/3", "2/3", 0.1472], ["Se", "2b", "1/3", "2/3", 0.7738]], "relaxed_in": "r²SCAN+rVV10", "starting_structure": "a calculated one from the Open Quantum Materials Database"}, "ground_state": {"method": "r²SCAN+rVV10", "program": "dft", "energy_above_hull_meV_per_atom": 56, "band_gap_eV": 0.61, "band_gap_with_spin_orbit_eV": 0.31, "magnetic_order": "none"}, "notes_on_the_results": {"notes": ["The remaining notes are on the crystal's structure and ground state.", "The crystal's relaxation began in space group Cmc2_1 with 6 atoms in the primitive cell, and ended within 0.03 Å of the higher symmetry of space group P6_3mc.", "The crystal lies 56 meV per atom above another structure of this formula, one from our own calculations in space group C2, whose strongest bonds, judged by their lengths, form chains."], "on_the_method": {"known_error": "In our tests on 27 semiconductors to which it gave under 1 eV, HSE06 missed the measured gap by 0.2 eV on average."}}, "run_times": {"this_property": ["HSE06 single point with band energies, 2 runs (6 atoms): 32 s (32 k-points, bands at 3 k-points) and 98 s (96 k-points, bands at 9 k-points) on 16 vCPUs (AMD EPYC).", "HSE06+SOC single point with band energies (6 atoms, 32 k-points, bands at 3 k-points): 2.0 min on 16 vCPUs (AMD EPYC).", "Together these used 66 vCPU-minutes."]}}